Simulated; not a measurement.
{"material": "amorphous La₀.₇B₀.₃O₁.₀₉N₀.₂₇ on 4H-SiC", "family": "amorphous insulators on GaN and silicon carbide", "design": {"channel": "4H-SiC", "host": "La", "guest": "B", "share": 0.3, "nitrogen": 0.2}, "what": "one cell of amorphous La₀.₇B₀.₃O₁.₀₉N₀.₂₇", "formula": "La31B13N12O48", "method": "Quenched from the melt with the learned potential PET-MAD, which also gave the vibrations, and relaxed with its cell in r²SCAN (our DFT code). The gap with vibrations is from one snapshot, so its difference from the gap at rest is noisy. A gap is at Γ. It passes over one filled level for every 20 anions, and up to as many empty ones that are spread over fewer than ten atoms. The optical permittivity is from r²SCAN in VASP.", "check_against_measurements": {"summary": "Barriers for holes were compared with 18 photoemission values from three groups, mostly of simple oxides on GaN. A change of insulator within one group's values was 0.63 eV off, against 1.03 eV for predicting no change, but among the metal oxides alone it was hardly better than predicting no change. Barriers for electrons failed the same check (1.6 eV off, no better than no change), and oxynitrides, the interface's own dipole and the other properties are unchecked.", "properties": {"barrier for holes": {"bar": "missed, with an error in a change of 0.63 eV, where 0.5 was allowed and predicting no change gives 1.03", "least_change_taken_as_resolved": "0.65 eV"}}, "failed": {"barrier for electrons": "an error in a change of 1.63 eV, against a bar of 0.50 and 1.60 for predicting no change"}}, "known_limit": "Against 12 measured cases on GaN and SiC, ten of this method's conduction edges were within about 0.8 eV, as often high as low. MgO's was about 3 eV too low, and that of an oxide of Al and Ti 1.5 eV too high. So a change in the barrier for electrons between insulators was no better than predicting none.", "caveats": ["By our own rule, a cell is partly crystallised if its cations' strongest Bragg peak is over half a perfect crystal's. Glassy ones have 0.15 to 0.4 of it, and some lie between.", "The hybrid's gaps of these glasses can miss those of real films by about 2 eV either way. Silica's is 9.9 eV against a measured 8.9 (Afanas'ev and Stesmans, 2000), and MgO's barriers on GaN are 2.3 eV for holes and 0.1 for electrons, against a measured 1.2 and 2.8 (Supardan and colleagues, 2019)."], "quench_ps": 13.8, "partly_crystallised": false, "density_g_cm3": 5.194, "optical_permittivity_zz": 4.013, "gap_ev": {"r2scan": 3.204, "hse06": 4.045, "dielectric_dependent_pbe0": 4.768, "dielectric_dependent_pbe0_with_vibrations": 4.541}, "cations": {"B": {"anions_around": 2.846, "median_bond_angstrom": 1.404}, "La": {"anions_around": 6.355, "median_bond_angstrom": 2.492}}, "largest_force_left_ev_angstrom": 0.057, "structure_from_learned_potential": {"lattice_angstrom": [[11.971, 0.0, 0.0], [0.0, 11.971, 0.0], [0.0, 0.0, 11.971]], "sites_fractional": [["O", 0.7494, 0.9161, 0.2794], ["O", 0.8376, 0.0972, 0.8522], ["O", 0.2955, 0.2224, 0.6707], ["La", 0.005, 0.39, 0.0386], ["O", 0.2785, 0.1659, 0.4254], ["O", 0.4861, 0.0247, 0.2639], ["La", 0.4816, 0.2012, 0.759], ["La", 0.3745, 0.2638, 0.0995], ["La", 0.4035, 0.7417, 0.1721], ["O", 0.0557, 0.3511, 0.2196], ["La", 0.6261, 0.6155, 0.8846], ["O", 0.7775, 0.0442, 0.0345], ["N", 0.4073, 0.5679, 0.2837], ["La", 0.9251, 0.9237, 0.3616], ["La", 0.3205, 0.3276, 0.5035], ["O", 0.3822, 0.9673, 0.5005], ["B", 0.1607, 0.8262, 0.248], ["La", 0.2041, 0.0587, 0.5895], ["O", 0.6624, 0.7997, 0.8489], ["O", 0.102, 0.012, 0.4251], ["B", 0.4389, 0.0012, 0.5923], ["B", 0.8773, 0.8622, 0.5898], ["La", 0.8885, 0.48, 0.3085], ["O", 0.5348, 0.776, 0.3408], ["N", 0.123, 0.6042, 0.6427], ["N", 0.9521, 0.7768, 0.5437], ["La", 0.1798, 0.5063, 0.2416], ["O", 0.5675, 0.8205, 0.105], ["O", 0.4762, 0.602, 0.0304], ["N", 0.8198, 0.4787, 0.9505], ["B", 0.4127, 0.4556, 0.235], ["O", 0.1608, 0.1241, 0.9253], ["O", 0.5532, 0.0196, 0.5954], ["O", 0.4518, 0.6684, 0.7998], ["La", 0.7738, 0.1949, 0.197], ["O", 0.8895, 0.2079, 0.0071], ["B", 0.7551, 0.4663, 0.0588], ["N", 0.8269, 0.4646, 0.5216], ["O", 0.2051, 0.1379, 0.1902], ["B", 0.5942, 0.4158, 0.6936], ["N", 0.2805, 0.4816, 0.7393], ["O", 0.1991, 0.4124, 0.9994], ["O", 0.3828, 0.0128, 0.6936], ["La", 0.0094, 0.4347, 0.5896], ["La", 0.7688, 0.651, 0.5352], ["B", 0.8333, 0.1156, 0.9646], ["B", 0.5515, 0.1226, 0.247], ["O", 0.7768, 0.2097, 0.6397], ["O", 0.802, 0.3942, 0.1354], ["O", 0.8444, 0.2868, 0.3517], ["La", 0.2196, 0.9378, 0.8886], ["O", 0.858, 0.7837, 0.0843], ["La", 0.0426, 0.7626, 0.7442], ["La", 0.4952, 0.8654, 0.7834], ["N", 0.5182, 0.376, 0.6089], ["N", 0.6577, 0.533, 0.0723], ["O", 0.5894, 0.0432, 0.8355], ["La", 0.06, 0.064, 0.0821], ["O", 0.0524, 0.5441, 0.3967], ["O", 0.0039, 0.3542, 0.7814], ["O", 0.4056, 0.9109, 0.9431], ["O", 0.2512, 0.8047, 0.3162], ["La", 0.074, 0.2058, 0.3451], ["B", 0.869, 0.5735, 0.9129], ["O", 0.1189, 0.3075, 0.5079], ["O", 0.1607, 0.9137, 0.7096], ["O", 0.2869, 0.5289, 0.4496], ["La", 0.2961, 0.5822, 0.9333], ["O", 0.6312, 0.3512, 0.7831], ["B", 0.5389, 0.5173, 0.087], ["La", 0.7389, 0.0289, 0.6884], ["O", 0.626, 0.5314, 0.6967], ["La", 0.8335, 0.8721, 0.9208], ["O", 0.7819, 0.6397, 0.3522], ["O", 0.9451, 0.0887, 0.2401], ["O", 0.5743, 0.7365, 0.5345], ["La", 0.5653, 0.9979, 0.0337], ["La", 0.8251, 0.3004, 0.8084], ["O", 0.6228, 0.1527, 0.3379], ["N", 0.7967, 0.9238, 0.523], ["La", 0.4402, 0.5733, 0.6343], ["O", 0.1731, 0.895, 0.1566], ["La", 0.0478, 0.7276, 0.0601], ["O", 0.0054, 0.5523, 0.1373], ["O", 0.0584, 0.7807, 0.2753], ["O", 0.4057, 0.678, 0.4577], ["O", 0.3846, 0.253, 0.9068], ["O", 0.2364, 0.6469, 0.1139], ["La", 0.7138, 0.7396, 0.1974], ["B", 0.2007, 0.5434, 0.6933], ["La", 0.1227, 0.7049, 0.4627], ["B", 0.5095, 0.7313, 0.4411], ["O", 0.8781, 0.8811, 0.7098], ["B", 0.3665, 0.5866, 0.3917], ["La", 0.2951, 0.0144, 0.3129], ["O", 0.1786, 0.7307, 0.8947], ["N", 0.9111, 0.6662, 0.8741], ["O", 0.0271, 0.9072, 0.9536], ["La", 0.2003, 0.2916, 0.8303], ["La", 0.7133, 0.3079, 0.4919], ["O", 0.3369, 0.373, 0.2748], ["La", 0.6186, 0.951, 0.41], ["N", 0.4778, 0.4293, 0.1398], ["N", 0.5575, 0.1696, 0.1388]]}, "structure_after_r2scan": {"lattice_angstrom": [[11.797, -0.391, 0.138], [-0.391, 12.128, 0.222], [0.138, 0.222, 12.046]], "sites_fractional": [["O", 0.7687, 0.8927, 0.2832], ["O", 0.8385, 0.0938, 0.8592], ["O", 0.2858, 0.2334, 0.6858], ["La", 0.9881, 0.3995, 0.0351], ["O", 0.3138, 0.1559, 0.4463], ["O", 0.4863, 0.9711, 0.2252], ["La", 0.4763, 0.21, 0.7579], ["La", 0.3869, 0.2571, 0.1012], ["La", 0.411, 0.7436, 0.179], ["O", 0.0358, 0.3419, 0.2137], ["La", 0.6135, 0.6575, 0.9019], ["O", 0.7841, 0.0312, 0.0423], ["N", 0.3918, 0.5622, 0.291], ["La", 0.9378, 0.9254, 0.3708], ["La", 0.3313, 0.3299, 0.5062], ["O", 0.4359, 0.9585, 0.4839], ["B", 0.1622, 0.8313, 0.2553], ["La", 0.1968, 0.0754, 0.5971], ["O", 0.6525, 0.846, 0.8329], ["O", 0.1202, 0.0169, 0.4252], ["B", 0.4698, 0.0302, 0.5633], ["B", 0.8851, 0.8651, 0.5946], ["La", 0.8764, 0.4737, 0.3116], ["O", 0.5479, 0.7603, 0.3359], ["N", 0.1063, 0.5964, 0.6443], ["N", 0.9543, 0.7792, 0.5484], ["La", 0.1748, 0.4992, 0.2244], ["O", 0.5827, 0.7944, 0.0747], ["O", 0.463, 0.5922, 0.04], ["N", 0.8144, 0.4804, 0.944], ["B", 0.401, 0.4501, 0.2487], ["O", 0.1674, 0.1293, 0.9393], ["O", 0.5828, 0.0721, 0.5679], ["O", 0.4432, 0.6887, 0.8013], ["La", 0.7743, 0.1934, 0.2025], ["O", 0.8909, 0.2047, 0.0109], ["B", 0.7457, 0.4683, 0.052], ["N", 0.8302, 0.4585, 0.5355], ["O", 0.2258, 0.1397, 0.1985], ["B", 0.593, 0.4287, 0.6894], ["N", 0.2677, 0.4977, 0.7532], ["O", 0.1874, 0.4335, 0.0096], ["O", 0.3986, 0.044, 0.654], ["La", 0.0107, 0.4093, 0.5876], ["La", 0.7728, 0.6392, 0.546], ["B", 0.8372, 0.109, 0.9712], ["B", 0.5465, 0.0767, 0.2168], ["O", 0.8197, 0.2128, 0.6435], ["O", 0.7866, 0.3933, 0.1281], ["O", 0.7975, 0.2937, 0.355], ["La", 0.2114, 0.9433, 0.8988], ["O", 0.8515, 0.7595, 0.0657], ["La", 0.0406, 0.7567, 0.7398], ["La", 0.4792, 0.8831, 0.7589], ["N", 0.5123, 0.3971, 0.605], ["N", 0.6524, 0.5366, 0.0663], ["O", 0.5796, 0.0602, 0.8176], ["La", 0.0637, 0.0697, 0.0941], ["O", 0.0549, 0.5269, 0.3918], ["O", 0.0073, 0.3563, 0.7905], ["O", 0.4001, 0.9083, 0.9262], ["O", 0.2514, 0.8079, 0.3225], ["La", 0.1029, 0.2093, 0.3375], ["B", 0.8435, 0.5775, 0.8877], ["O", 0.1211, 0.2766, 0.515], ["O", 0.1759, 0.9175, 0.7197], ["O", 0.2852, 0.519, 0.4728], ["La", 0.2877, 0.6015, 0.9357], ["O", 0.6478, 0.344, 0.7431], ["B", 0.5334, 0.515, 0.0941], ["La", 0.7496, 0.0335, 0.6876], ["O", 0.6137, 0.5387, 0.72], ["La", 0.8398, 0.8731, 0.9155], ["O", 0.7825, 0.6279, 0.3595], ["O", 0.9501, 0.0984, 0.2562], ["O", 0.5786, 0.7286, 0.531], ["La", 0.5705, 0.983, 0.009], ["La", 0.8257, 0.297, 0.8148], ["O", 0.6166, 0.1041, 0.3057], ["N", 0.8037, 0.9227, 0.5291], ["La", 0.4349, 0.581, 0.6432], ["O", 0.176, 0.9039, 0.1659], ["La", 0.0445, 0.7343, 0.0757], ["O", 0.9986, 0.554, 0.142], ["O", 0.0549, 0.7818, 0.282], ["O", 0.403, 0.675, 0.4577], ["O", 0.3893, 0.2754, 0.9087], ["O", 0.2357, 0.6621, 0.1189], ["La", 0.7186, 0.7282, 0.2022], ["B", 0.1857, 0.5472, 0.7013], ["La", 0.1139, 0.6893, 0.4588], ["B", 0.5143, 0.7216, 0.4387], ["O", 0.8982, 0.8955, 0.7084], ["B", 0.3579, 0.5799, 0.4016], ["La", 0.3109, 0.0122, 0.3259], ["O", 0.1547, 0.734, 0.9017], ["N", 0.862, 0.6741, 0.8352], ["O", 0.0246, 0.9175, 0.9758], ["La", 0.203, 0.3046, 0.8445], ["La", 0.705, 0.3029, 0.5219], ["O", 0.319, 0.3649, 0.288], ["La", 0.6333, 0.9361, 0.4095], ["N", 0.4766, 0.4277, 0.1614], ["N", 0.5446, 0.144, 0.1183]]}, "run_times": ["r²SCAN and HSE06 on the channel's crystal in our DFT code (8 atoms): 8 s on 16 vCPUs (Intel Xeon).", "melt, quench and vibrations of the glass with PET-MAD, 6 runs (104 atoms): 1,012 to 1,452 s each on 4 vCPUs (Intel Xeon).", "r²SCAN relaxation of the glass in our DFT code, 6 runs (104 atoms): 184 to 1,135 s each on 16 vCPUs (AMD EPYC, Intel Xeon).", "levels of the glass in our DFT code, once with HSE06 and twice with dielectric-dependent PBE0, 6 runs (104 atoms): 271 to 829 s each on 16 vCPUs (AMD EPYC, Intel Xeon).", "melt and quench of the insulator on the channel with PET-MAD, 10 runs (274 atoms): 1,111 to 4,411 s each on 16 vCPUs (AMD EPYC).", "r²SCAN relaxation of the stack in our DFT code, 10 runs (370 atoms): 212 to 639 s each on 16 vCPUs (AMD EPYC, Intel Xeon)."]}